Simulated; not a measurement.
{"formula": "AlSnAsO6", "space_group": "P-31c", "property": "refractive index and optical absorption", "method": {"name": "r²SCAN by independent particles, moved to HSE06's gap, without excitons, local fields, phonons or spin–orbit coupling", "program": "dft", "known_error": "In our tests on 54 crystals with direct gaps over 1.2 eV, it missed the refractive index measured below the gap by 3% on average, while Abbe numbers were about a quarter too high, and absorption near the edge was often only half the measured."}, "notes": ["The onsets share the error of HSE06's gap. In our tests on 31 oxides and halides of Zn, Cd, Ga, In, Ge, Sn or Sb, HSE06's gap was nearly always narrower than the measured one, by 0.55 eV on average.", "The remaining notes are on the crystal's structure and ground state.", "The gap in r²SCAN is typically 20 to 30% too narrow, by our tests."], "values": {"refractive_index_at_long_wavelengths": 1.91, "electronic_permittivity": 3.64, "refractive_index_at_589_nm": 1.94, "refractive_index_at_589_nm_by_polarisation": {"across c": 1.95, "along c": 1.92}, "birefringence_at_long_wavelengths": 0.028, "birefringence_at_589_nm": 0.025, "abbe_number": 42, "onset_of_direct_absorption_at_1_per_μm_eV": 3.85, "onset_above_band_gap_eV": 0.13, "onset_of_direct_absorption_at_10_per_μm_eV": 6.25, "direct_absorption_at_589_nm_per_μm": 0, "efficiency_of_an_ideal_solar_cell_0.5_μm_thick_by_direct_absorption_percent": 0.2}, "structure": {"cell": {"a": 4.817, "c": 8.808}, "sites": [["Al", "2c", "1/3", "2/3", 0.25], ["Sn", "2b", 0, 0, 0], ["As", "2d", "2/3", "1/3", 0.25], ["O", "12i", 0.0083, 0.3596, 0.6356]], "relaxed_in": "r²SCAN", "starting_structure": "a calculated one from the Alexandria database"}, "ground_state": {"method": "r²SCAN", "program": "dft", "energy_above_hull_meV_per_atom": 11, "magnetic_order": "none"}, "notes_on_the_results": {"notes": ["Every transition is moved up by 1.12 eV, which makes the least direct gap 3.77 eV, as in HSE06. The band gap in HSE06 is 3.73 eV, and without phonons nothing is absorbed between the two.", "The transition across r²SCAN's least direct gap, at Γ, is allowed: its Kane energy 2|p|²/m is 1.53 eV, as a mean over polarisations (0.00 across c and 4.6 along c).", "Some polarisation reaches 1 per μm at 3.78 eV, and at 4.32 eV all of them do, a spread of 0.53 eV. By axis, it is first reached at 4.32 eV across c and 3.78 eV along c.", "Up to 11 eV, the mean ε₂, smoothed, has a peak of 2.8 at 7.9 eV."]}, "run_times": {"this_property": ["HSE06 single point with band energies (18 atoms, 75 k-points, bands at 4 k-points): 36 s on 16 vCPUs (AMD EPYC).", "r²SCAN single point with independent-particle optics, 2 runs (18 atoms, 144 k-points): 13 s (1 k-point for the optics, 26 empty bands) and 6.8 min (44 empty bands) on 4 vCPUs (AMD EPYC).", "Together these used 38 vCPU-minutes."]}}